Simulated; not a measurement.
{"formula": "Na5NpO6", "space_group": "C2/m", "property": "refractive index and optical absorption", "method": {"name": "r²SCAN by independent particles, moved to HSE06's gap, without excitons, local fields, phonons or spin–orbit coupling", "program": "dft", "known_error": "In our tests on 54 crystals with direct gaps over 1.2 eV, it missed the refractive index measured below the gap by 3% on average, while Abbe numbers were about a quarter too high, and absorption near the edge was often only half the measured."}, "notes": ["The onsets share the error of HSE06's gap. In our three tests on gaps that end in an empty f level, HSE06 without spin–orbit coupling lay 0 to 1.1 eV above the measured optical gap.", "Coordinates of k are in the reciprocal axes of the conventional cell.", "The remaining notes are on the crystal's structure and ground state.", "Where empty 5f levels set the gap, that in r²SCAN can be far narrower than a hybrid functional's, and we haven't tested it against measurement.", "With spin–orbit coupling a gap in r²SCAN is usually too narrow, so it needn't be nearer the real one than the gap without."], "caution": "Some of these results are doubtful; see the notes after them.", "values": {"refractive_index_at_long_wavelengths": 1.86, "electronic_permittivity": 3.46, "refractive_index_at_589_nm": 1.92, "birefringence_at_long_wavelengths": 0.007, "birefringence_at_589_nm": 0.004, "abbe_number": 20, "onset_of_direct_absorption_at_1_per_μm_eV": 3.31, "onset_above_band_gap_eV": 0.06, "onset_of_direct_absorption_at_10_per_μm_eV": 4.4, "direct_absorption_at_589_nm_per_μm": 0, "efficiency_of_an_ideal_solar_cell_0.5_μm_thick_by_direct_absorption_percent": 1.7}, "structure": {"cell": {"a": 5.783, "b": 9.939, "c": 5.712, "beta": 110.32}, "sites": [["Na", "2a", 0, 0, 0], ["Na", "4g", 0, 0.3238, 0], ["Na", "4h", 0, 0.1667, 0.5], ["Np", "2d", 0, 0.5, 0.5], ["O", "4i", 0.2887, 0, 0.712], ["O", "8j", 0.2187, 0.3552, 0.7238]], "relaxed_in": "r²SCAN", "starting_structure": "a measured one from the Crystallography Open Database"}, "ground_state": {"method": "r²SCAN", "program": "dft", "energy_above_hull_meV_per_atom": 0, "magnetic_order": "none"}, "notes_on_the_results": {"notes": ["Every transition is moved up by 1.78 eV, which makes the least direct gap 3.26 eV, as in HSE06. That is also its band gap, to within 0.02 eV.", "The transition across r²SCAN's least direct gap, at a point near k = (0.38, 0.02, −0.46), is forbidden or nearly so: its Kane energy 2|p|²/m is under 0.01 eV. No transition at that point up to 3.0 eV higher has a mean Kane energy of 1 eV.", "Some polarisation reaches 1 per μm at 3.27 eV, and at 3.38 eV all of them do, a spread of 0.11 eV. The first polarisation lies at 15° from a and the last perpendicular to the ab plane, 73° apart.", "Up to 10 eV, the mean ε₂, smoothed, has peaks of 7.7 at 4.8 eV, 1.9 at 6.4 eV, 7.2 at 7.5 eV and 4.5 at 8.5 eV.", "The shift exceeds the gap that it corrects, so the strength of the absorption near the edge is uncertain. With an empty 5f shell, the real absorption can begin far under HSE06's gap. UO₃'s begins about 1 eV under it (Wei et al., Chem. Sci. 16, 6744, 2025), and uranyl salts absorb from 2.5 eV (Skrodzki et al., Sci. Rep. 8, 11629, 2018), though our HSE06 gives UO₂F₂ a gap of 5.0 eV. If p, d or f levels of Np form a band edge, spin–orbit coupling mixes them, which can brighten a weak or forbidden transition, though not one that parity forbids, and can shrink the spread between polarisations. r²SCAN misplaces the f levels of Np, so the transitions from or to them are unreliable.", "Spin–orbit coupling, which is left out, narrows the least direct gap by 0.31 eV, and may move the onsets by as much. A solar cell's efficiency could be far from this one."]}, "run_times": {"this_property": ["HSE06 single point with band energies (12 atoms, 5×5×5 k-mesh, bands at 10 k-points): 2.7 min on 16 vCPUs (AMD EPYC).", "r²SCAN single point with independent-particle optics, 2 runs (12 atoms, 5×5×5 k-mesh): 17 s (1 k-point for the optics, 28 empty bands) and 3.2 min (47 empty bands) on 4 vCPUs (AMD EPYC).", "Together these used 57 vCPU-minutes."]}}